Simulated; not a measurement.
{"property": "capture of carriers at a defect's level", "host": "α-quartz SiO₂", "formula": "SiO2", "space_group": "P3_221", "defect": "Ge on a site of Si next to an interstitial O", "symbol": "Ge_Si–O_i", "level": "(+1/0)", "series": ["Capture at the levels of Ge_Si–O_i in α-quartz SiO₂", "Capture at the (+1/0) level of Ge_Si in α-quartz SiO₂, alone and with a neighbouring defect", "Capture at the (+1/0) level of O_i in α-quartz SiO₂, alone and with a neighbouring defect"], "method": "Every value is calculated by DFT, and not measured, in our plane-wave PAW DFT code. Each is under its method's name: the screened hybrid HSE06; DD-r²SCAN, which is r²SCAN with a share of 1/ε∞ = 0.417 of unscreened exact exchange; the middle-range hybrid HISS; or plain r²SCAN, whose gap is too narrow. The cell has 144 sites, on r²SCAN's lattice, with one mean-value k-point and smooth cutoffs centred on 510 eV (HSE06 and HISS) and 540 eV (DD-r²SCAN and r²SCAN). Each charge's start came from a search of many sites, shapes and spins in r²SCAN and HSE06, on an earlier build. HSE06 relaxed those starts. To find two states that a downhill path joins, one charge's structure is then given the other charge and relaxed. Each method relaxed both states at those spins, and followed each along the line through the minima, with closed shells kept unpolarised. Lower electronic states were searched for at both minima's structures, and not at the other points. The points take a looser SCF tolerance than the default, which moved a test's energy by under 0.2 meV. Where the carrier leaves its orbital on the defect, the difference of the two curves is extended as a straight line. Levels have Kumagai and Oba's correction (Phys. Rev. B 89, 195205), and count from that method's own band edges. The ions beyond the cell are added, as a second vibration that a point charge displaces, to the relaxation energies, Huang–Rhys factors, light, barriers and cross-sections. Cross-sections follow Alkauskas, Yan and Van de Walle (Phys. Rev. B 90, 075202), on each method's anharmonic curves. All take HSE06's electron–phonon coupling with the bands within 26 meV of the edge, uncorrected for the cell's charge, and a point charge's Sommerfeld factor at HSE06's harmonic mean mass. That analysis is by our own code. There is no spin–orbit coupling, dispersion term, vibrational entropy or narrowing of the gap by vibrations.", "lab_check": {"result": "This kind missed most of the marks that were set before it was compared with measurements. Only its levels passed. The figures are HSE06's, mostly for Si, Ge and GaN, and no gate oxide or silicon nitride was checked.", "levels": "Passed in HSE06 and DD-r²SCAN, and missed in the other two. 55 of 57 were found, and missed by 0.13 eV on average (10% of the gap), and by up to 0.67. DD-r²SCAN's missed by 0.13, HISS's by 0.18 and r²SCAN's by 0.28. Differences within a host missed by 0.14 eV, which is 90% of their mean size, though those over 0.2 eV had the right sign in 93% of pairs. The only three in oxides (Ga₂O₃ and ZnO) were all about 0.4 eV too shallow (34 to 71% of their depth). HSE06's gaps of GaN and AlN are 8% too narrow, and the other hybrids' 5 to 16% too wide. Oxides' gaps may be further off.", "relaxation_energies": "Missed. 20 were too large by 0.17 eV on average (53% of the measured mean), as an offset and not a factor, and the other hybrids' were larger still. In GaN about 0.07 eV of that comes from how the measured ones are defined. Changes within a host were good to 28%, and those over 0.1 eV had the right sign in 96% of pairs. Ten phonon energies were 37% too low, largely as they leave out the ions beyond the cell.", "light": "Missed. All 16 energies were too low, by 0.45 eV on average (17%; DD-r²SCAN's missed by 12% and HISS's by 11%) and by up to 1.3 in ZnO, though changes over 0.2 eV within a host all had the right sign. Ten widths in GaN were within 11% on average, but their order was unreliable.", "cross_sections": "Missed badly. 30 of 44 got a value. The 16 that release under three times their relaxation energy were off by a median factor of 10, and by up to 10⁵. The other 14 were off by a median factor of about 6,000, and by up to 10¹⁰ or more, nearly all too low, as were all 7 at attractive centres.", "barriers": "Missed. The cross-sections' own had a value for only 11, which missed by 0.02 eV on average, or as much as their size. Of the 16 classical barriers on the curves, 8 were under 0.1 eV, and the rest were 0.12 to 2.3 eV. So a high barrier or a small cross-section here doesn't show that the real capture is slow."}, "known_error": "A random sample, of 69 levels of 25 defects, was repeated in HSE06 in a cell about twice as large, at one k-point. In gaps over 2 eV the levels moved by 0.3% of the gap on average, the relaxation energies by 1.5% of their mean and the barriers by 5% of theirs. In narrower gaps those were 1.3%, 7% and 27%, the last mostly in a few cases. Cross-sections typically moved under twofold, but at worst by over 10⁵ (in Ge). By the later, fuller set of those repeats, about one in nine distances between the minima, and one in seven Huang–Rhys factors, moved by 10% or more. Searching 26 crossings in all coordinates changed their barriers by about 20% of their mean, and lowered 5 by over 0.1 eV. In a small cell, VASP's HSE06 repeated 172 sums of the two relaxation energies to 0.3% of their mean in the wider gaps, and to 0.5% in the narrower. In one more it ended in another electronic state, and was 55% higher. A barrier that rests on an extended curve is rough. Searching 61 defects again, with three times the random moves, found a lower state at 7 of their 183 stable charges (4%).", "definitions": "Q is the mass-weighted distance along the straight line from the higher charge's minimum (x = 0) to the lower's (x = 1). A charge's relaxation energy is its energy at the other's structure above its own minimum. Its phonon energy is from the cell's curvature along Q about that minimum, and its Huang–Rhys factor counts the phonons in its relaxation. A barrier on the curves is the least classical energy at which the two states meet, with the carrier at its band's edge. Tunnelling or a crossing off the line can make a real activation energy far lower, and a repulsive centre's field adds to it. Marcus's is (released − λ)²/4λ, for the mean relaxation energy λ, where the two are within twofold. A capture is inverted if it releases more than the final charge's relaxation energy. Light's energies are vertical ones, between the level and that band's edge. They're given where they lie in the gap and both charges keep the carrier on the defect, and don't show that it glows. A width is at half height, for a Gaussian. It takes one vibration along the line for all those in the cell, and so is narrower than they would give wherever soft and stiff ones both take part. A cross-section is for direct capture by many phonons alone, into one final structure, and is the coefficient over √(3kT/m), with the density-of-states mass. It leaves out capture through excited or hydrogen-like states, other vibrations, Auger capture and light, so a real one can be far larger. The carrier is taken to be in its band, though many oxides trap holes by themselves. A host's atom between the sites, with an empty site beside it, has sometimes just swung aside by about 1 Å, with its bonds whole. A small v is a vacancy.", "notes_with_values_in_HSE06_unless_they_name_another_method": ["Some of these results are doubtful; see the notes after them."], "band_gap_eV": {"HSE06": 7.82, "DD-r²SCAN": 10.58, "HISS": 8.97, "r²SCAN": 6.61}, "level_above_valence_band_eV": {"HSE06": 1.21, "DD-r²SCAN": 2.8, "HISS": 1.78, "r²SCAN": 0.35}, "distance_between_the_minima_u½Å": {"HSE06": 3.64, "DD-r²SCAN": 3.69, "HISS": 3.69, "r²SCAN": 3.43}, "longest_move_of_an_atom_Å": {"HSE06": 0.36, "DD-r²SCAN": 0.37, "HISS": 0.36, "r²SCAN": 0.35}, "part_of_each_relaxation_energy_from_ions_beyond_the_cell_eV": 0.33, "states": [{"charge": 1, "net_spin_μB": 1, "structure_in_HSE06": "One Ge lies 0.47 Å from a 4-fold site of Si, with 4 O at 1.69 to 1.89 Å. One O lies 0.71 Å from a 2-fold site of O, with 1 O at 1.30 Å and 1 Si at 1.77 Å. Those two atoms are 2.57 Å apart. Of the host's other atoms, these have drawn apart: Si–O from 1.62 to 2.51 Å.", "relaxation_is_a_rough_one_from_an_extended_curve_in": "HSE06 and r²SCAN", "relaxation_energy_eV": {"HSE06": 1.67, "DD-r²SCAN": 1.92, "HISS": 1.85, "r²SCAN": 1.59}, "phonon_energy_meV": {"HSE06": 30, "DD-r²SCAN": 32, "HISS": 31, "r²SCAN": 28}, "Huang_Rhys_factor": {"HSE06": 47.0, "DD-r²SCAN": 52.0, "HISS": 51.0, "r²SCAN": 47.0}}, {"charge": 0, "net_spin_μB": 0, "structure_in_HSE06": "One Ge lies on a 4-fold site of Si, with 4 O at 1.72 to 1.76 Å. One O lies 0.85 Å from a 2-fold site of O, with 1 O at 1.44 Å and 1 Si at 1.65 Å. Those two atoms are 2.51 Å apart. Of the host's other atoms, these have drawn apart: Si–O from 1.62 to 2.34 Å.", "relaxation_energy_eV": {"HSE06": 1.96, "DD-r²SCAN": 2.09, "HISS": 2.06, "r²SCAN": 1.81}, "phonon_energy_meV": {"HSE06": 32, "DD-r²SCAN": 33, "HISS": 33, "r²SCAN": 32}, "Huang_Rhys_factor": {"HSE06": 53.0, "DD-r²SCAN": 56.0, "HISS": 56.0, "r²SCAN": 48.0}}], "electron_capture": {"reaction": "Ge_Si–O_i(+1) + e⁻ → Ge_Si–O_i(0)", "centre": "attractive", "energy_released_eV": {"HSE06": 6.62, "DD-r²SCAN": 7.78, "HISS": 7.2, "r²SCAN": 6.26}, "barrier_rests_on_an_extended_curve_in": "HSE06 and r²SCAN", "barrier_on_the_curves_eV": {"HSE06": "over 2.5", "DD-r²SCAN": "over 2.5", "HISS": "over 2.5"}, "Marcus's_barrier_eV": {"HSE06": "over 2.5", "DD-r²SCAN": "over 2.5", "HISS": "over 2.5", "r²SCAN": "over 2.5"}, "emitted_light_eV": {"HSE06": 4.65, "DD-r²SCAN": 5.69, "HISS": 5.14, "r²SCAN": 4.45}, "its_width_at_0_K_eV": {"HSE06": 0.73, "DD-r²SCAN": 0.74, "HISS": 0.74, "r²SCAN": 0.72}, "absorbed_light_that_frees_the_carrier_eV": {"DD-r²SCAN": 9.7}, "doubts_on_the_cross_section": "In HSE06 the capture releases over three times its relaxation energy, where one vibration gives far too little, and other routes usually take over. An attractive centre often captures much faster through its hydrogen-like states.", "direct_multiphonon_cross_section_at_300_K_cm²": {"HSE06": "under 1e-24", "DD-r²SCAN": "under 1e-24", "HISS": "under 1e-24", "r²SCAN": "under 1e-24"}, "in_HSE06": {"coupling_eV_per_u½Å": 0.023, "coupling_taken_at": "Ge_Si–O_i(+1)", "Sommerfeld_factor_at_300_K": 25.0}}, "hole_capture": {"reaction": "Ge_Si–O_i(0) + h⁺ → Ge_Si–O_i(+1)", "centre": "neutral", "energy_released_eV": {"HSE06": 1.21, "DD-r²SCAN": 2.8, "HISS": 1.78, "r²SCAN": 0.35}, "barrier_rests_on_an_extended_curve_in": "HSE06 and r²SCAN", "barrier_on_the_curves_eV": {"HSE06": 0.04, "HISS": 0.0}, "Marcus's_barrier_eV": {"HSE06": 0.05, "DD-r²SCAN": 0.08, "HISS": 0.0, "r²SCAN": 0.27}, "emitted_light_eV": {"DD-r²SCAN": 0.88}, "its_width_at_0_K_eV": {"DD-r²SCAN": 0.68}, "absorbed_light_that_frees_the_carrier_eV": {"HSE06": 3.17, "DD-r²SCAN": 4.89, "HISS": 3.83, "r²SCAN": 2.16}, "direct_multiphonon_cross_section_at_300_K_cm²": {"HSE06": 2.7e-16, "DD-r²SCAN": 5.1e-17, "HISS": 8.9e-16, "r²SCAN": 1.1e-19}, "its_range_among_the_hybrids_in_decades": 1.2, "in_HSE06": {"coupling_eV_per_u½Å": 0.0043, "coupling_taken_at": "Ge_Si–O_i(+1)", "Sommerfeld_factor_at_300_K": 1.0, "coefficient_at_300_K_cm³_per_s": 1.5e-09, "cross_section_cm²": {"150 K": 3.3e-16, "450 K": 2.4e-16}, "its_activation_energy_near_300_K_eV": -0.01}}, "agreement_between_methods": {"the_level_lies": {"in the gap's lower half": "HSE06, DD-r²SCAN, HISS and r²SCAN"}, "the_lower_barrier_on_the_curves_is": {"the hole's": "HSE06, DD-r²SCAN, HISS and r²SCAN"}, "the_electron's_capture_is": {"inverted": "HSE06, DD-r²SCAN, HISS and r²SCAN"}, "the_hole's_capture_is": {"not inverted": "HSE06, HISS and r²SCAN", "inverted": "DD-r²SCAN"}, "range_of_λ_among_the_hybrids_as_percent_of_its_mean": 10}, "atoms_in_HSE06": {"orbital_that_takes_the_carrier": "By Löwdin's projections at x = 0.5 and one k-point, which can make like atoms differ, it has 45% on O2 (mostly p) and 43% on O1 (mostly p), and 0% on the half of the atoms that is furthest from the defect.", "bonds_and_near_distances_that_change_most_Å_from_+1_to_0": ["O2–O1 1.296 → 1.443", "O2–Ge1 1.892 → 1.757", "Si1–O1 1.775 → 1.648", "Si1–O7 1.571 → 1.603", "O3–Ge1 1.694 → 1.724", "Si1–O6 1.574 → 1.600"], "columns": "atom | place at x = 0, in Å from the defect's middle | move to x = 1, in Å | moments at x = 0 and 1, in μB | Bader charges likewise", "nearest_atoms": ["Ge1 | -0.97 -0.30 -0.79 | 0.20 0.02 0.11 | 0.01 0.00 | 2.59 2.61", "O1 | 0.97 0.30 0.79 | 0.15 0.32 -0.09 | 0.46 0.00 | -0.45 -0.83", "O2 | 0.88 -0.27 -0.36 | 0.10 0.09 -0.12 | 0.46 0.00 | -0.34 -0.69", "O3 | -0.80 -1.50 -1.98 | -0.01 0.01 0.06 | 0.01 0.00 | -1.45 -1.48", "O4 | -1.21 1.33 -1.19 | -0.10 -0.05 0.06 | 0.00 0.00 | -1.44 -1.49", "O5 | -1.66 -0.79 0.68 | 0.06 0.01 0.06 | 0.00 0.00 | -1.45 -1.48", "Si1 | 2.22 -0.54 1.74 | -0.17 0.11 -0.16 | 0.02 0.00 | 3.33 3.34", "O6 | 2.22 0.54 2.88 | 0.01 -0.07 0.01 | 0.00 0.00 | -1.66 -1.67", "O7 | 3.44 -0.70 0.76 | -0.04 -0.04 0.02 | 0.00 0.00 | -1.67 -1.67"]}, "curves_in_HSE06": {"columns": "x | Q in u½Å | the cell's energy in eV above its own minimum, of Ge_Si–O_i(+1) | of Ge_Si–O_i(0). Brackets mark a point that the curve leaves out, as one charge's electrons are changing their state there or before it, and a dash one that wasn't obtained.", "points": ["-1.33 | -4.86 | 2.586 | (8.176)", "-0.97 | -3.54 | 1.394 | 6.103", "-0.31 | -1.13 | 0.144 | 2.784", "0.00 | 0.00 | 0.000 | 1.632", "0.25 | 0.91 | 0.091 | 0.922", "0.50 | 1.82 | 0.356 | 0.410", "0.75 | 2.73 | 0.770 | 0.103", "1.00 | 3.64 | (1.218) | 0.000", "1.29 | 4.70 | (1.627) | 0.139", "1.61 | 5.85 | – | 0.598", "1.93 | 7.02 | – | 1.398", "2.27 | 8.25 | – | 2.598"]}, "host_crystal": {"primitive_cell_Å": ["4.9192 0.0000 0.0000", "-2.4596 4.2602 0.0000", "0.0000 0.0000 5.4160"], "supercell_matrix": [[-2, 1, 0], [-2, -3, 0], [2, 1, 2]], "nearest_image_Å": 13, "means_over_directions_in_r²SCAN": {"optical_permittivity": 2.4, "static_permittivity": 4.5, "mean_longitudinal_optical_phonon_meV": 124}, "masses_of_one_band_and_valley_in_HSE06": {"electron": {"density_of_states": 0.49, "harmonic_mean": 0.49}, "hole": {"density_of_states": 4.2, "harmonic_mean": 3.0}}}, "notes_on_the_results": {"notes_with_values_in_HSE06_unless_they_name_another_method": ["This Ge_Si–O_i(+1) lies 0.03 eV above the lowest that was found at that charge. The level between the two charges' lowest states is at 1.24 eV from the valence band's edge.", "When the lowest Ge_Si–O_i(+1) was given an electron, it relaxed to a state 0.14 eV above the lowest Ge_Si–O_i(0).", "A level that involves a strongly relaxed state can depend on the cell. "]}, "run_times": ["HSE06 relaxation and search for lower electronic states in our DFT code, 4 runs (145 atoms): 19 to 40 s each on one H100.", "HSE06 in our DFT code: both charges' relaxations, the points of both curves, and the searches for lower electronic states (145 atoms): 122 s on one H100.", "HSE06 relaxation of the perfect supercell, and band edges in the primitive cell, in our DFT code (144 atoms): 15 s on one H200.", "HSE06 electron–phonon couplings with the band edges in our DFT code (145 atoms): 137 s on one H100.", "DD-r²SCAN in our DFT code: both charges' relaxations, the points of both curves, and the searches for lower electronic states (145 atoms): 219 s on one H100.", "DD-r²SCAN relaxation of the perfect supercell, and band edges in the primitive cell, in our DFT code (144 atoms): 14 s on one H200.", "HISS in our DFT code: both charges' relaxations, the points of both curves, and the searches for lower electronic states (145 atoms): 181 s on one H100.", "HISS relaxation of the perfect supercell, and band edges in the primitive cell, in our DFT code (144 atoms): 24 s on one H200.", "r²SCAN in our DFT code: both charges' relaxations, the points of both curves, and the searches for lower electronic states (145 atoms): 586 s on 32 vCPUs (Intel Xeon 6975P-C).", "r²SCAN relaxation of the perfect supercell, and band edges in the primitive cell, in our DFT code (144 atoms): 10 s on 32 vCPUs (AMD EPYC)."]}